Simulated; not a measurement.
{"formula": "HfNi2", "space_group": "Fd-3m", "property": "surface energy and work function", "of": {"face": "(1 0 0)", "termination": "half a plane of Hf, with 2 Ni at 0.86 Å beneath it as cut"}, "method": {"name": "r²SCAN on a slab", "program": "dft", "known_error": "In our r²SCAN tests, work functions were 0.2 eV too low on average and up to 0.7 (37 faces of 16 crystals), and five elements' mean surface energies within 21% of measurement; compounds' are untested."}, "notes": ["The slab has no spin, so any moment that Ni would take up at the face is left out.", "The surface stress is rough: in our test on one face of a metal, it went from 0.8 to 1.9 N/m with the mesh and the thickness.", "The cut leaves half of one plane on each side, and a face that ends in a whole plane can have very different values.", "The cut breaks 42.4 Hf–Ni (2.85 Å), 17.0 Ni–Ni (2.43 Å) and 8.5 Hf–Hf (2.97 Å) bonds per nm², for the two new faces together.", "The slab is bare and stoichiometric. A learned potential (PET-OMat) chose its cut and starting positions, from which r²SCAN relaxed it. A reconstruction may have been missed, and no other thickness was tried.", "The values leave out spin–orbit coupling."], "structure": {"origin_choice": 2, "cell": {"a": 6.865}, "sites": [["Hf", "8a", 0.125, 0.125, 0.125], ["Ni", "16d", 0.5, 0.5, 0.5]], "relaxed_in": "r²SCAN", "starting_structure": "a calculated one from the Materials Project", "slab": {"atoms": 60, "thickness_A": 17.2, "surface_cell": {"a": 6.86, "b": 6.86, "gamma": 90.0}}}, "values": {"surface_energy_J_per_m2": 2.31, "work_function_eV": 4.02, "tensile_surface_stress_averaged_over_directions_N_per_m": 1.8, "outer_atoms_move_out_from_slab_middle_A": {"Hf": -0.35}}, "ground_state": {"method": "r²SCAN", "program": "dft", "energy_above_hull_meV_per_atom": 42, "magnetic_order": "none"}, "run_times": {"this_property": ["The learned potential PET-OMat, first guess at the structure, which DFT may not use (6 atoms): 9 s on 4 vCPUs (Intel Xeon).", "The learned potential PET-OMat, screening and relaxations of candidate slabs, 3 runs (at most 112 atoms): from 42 s (1 face) to 3.1 min (7 faces) on 16 vCPUs, summing to 4.9 min.", "r²SCAN relaxation in a fixed cell, 2 runs (cell with vacuum): 31 s (24 atoms, 64 k-points, 4 steps) and 3.0 min (48 atoms, 40 k-points, 5 steps) on 16 vCPUs (AMD EPYC).", "r²SCAN single point, 3 runs: from 31 s (24 atoms, 144 k-points, cell with vacuum) to 3.0 min (48 atoms, 84 k-points, cell with vacuum) on 16 vCPUs (AMD EPYC), summing to 4.5 min.", "r²SCAN single point, 5 runs: from 48 s (12 atoms, 1,216 k-points) to 5.5 min (30 atoms, 96 k-points, cell with vacuum) on 4 vCPUs, summing to 14 min.", "r²SCAN single point (30 atoms, 96 k-points, cell with vacuum): 2.6 min on 16 vCPUs (Intel Xeon Platinum 8259CL).", "r²SCAN relaxation in a fixed cell (60 atoms, 36 k-points, cell with vacuum, 5 steps): 2.9 min on 16 vCPUs (AMD EPYC).", "r²SCAN relaxation in a fixed cell (30 atoms, 48 k-points, cell with vacuum, 4 steps): 13 min on 4 vCPUs (AMD EPYC 7R43).", "r²SCAN relaxation in a fixed cell (30 atoms, 48 k-points, cell with vacuum, 4 steps): 5 s on one H100 GPU.", "Together these used 6.8 vCPU-hours and 5 s of an H100.", "These runs were for 5 cuts of its faces together."]}}